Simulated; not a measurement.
{"formula": "KGaSiO4", "space_group": "P31c", "property": "Bader charges", "method": {"name": "r²SCAN, with Bader's analysis of the density", "program": "our DFT code", "known_error": "In our tests on over 100 crystals, our DFT code's and VASP's mean charges of an element differed by 0.01 e in the median, and by about 0.3 e at most, in perchlorates, where our DFT code's match a calculation with all the electrons."}, "notes": ["A Bader charge is not an oxidation state: in a salt it's usually smaller, and in an alloy it also counts how the atoms share the space.", "Our own script averages the atoms' charges, and gives any maximum of the density on a bond between two like atoms of a non-metal or metalloid to those atoms.", "The remaining notes are on the crystal's structure and ground state.", "The gap in r²SCAN is typically 20 to 30% too narrow, by our tests."], "structure": {"cell": {"a": 5.176, "c": 8.915}, "sites": [["K", "2a", 0, 0, 0], ["Ga", "2b", "1/3", "2/3", 0.1943], ["Si", "2b", "1/3", "2/3", 0.8092], ["O", "2b", "1/3", "2/3", 0.9903], ["O", "6c", 0.0256, 0.3794, 0.7509]], "relaxed_in": "r²SCAN", "starting_structure": "a calculated one, made by putting other elements into a structure from the Materials Project or the Crystallography Open Database and relaxing it with the learned potential PET-OMat"}, "values": {"mean_charges_e": {"K": 0.88, "Ga": 2.01, "Si": 3.33, "O": -1.55}, "mean_basin_volumes_Å3": {"K": 19.7, "Ga": 8.7, "Si": 2.8, "O": 17.4}}, "ground_state": {"method": "r²SCAN", "program": "our DFT code", "energy_above_hull_meV_per_atom": 0, "magnetic_order": "none"}, "notes_on_the_results": {"notes": ["The basins leave out 3% of the cell, where the density is under 0.001 electrons per bohr³."]}, "run_times": {"this_property": ["Our DFT code, r²SCAN single point with Bader charges (14 atoms, 245 k-points): 27 s on 4 vCPUs (Intel Xeon)."]}}